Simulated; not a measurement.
{"formula": "PtSc6Se5", "space_group": "C2/m", "property": "relaxed structure and formation energy", "method": {"name": "r²SCAN", "program": "dft", "known_error": "On compounds other than oxides and halides in our tests, it missed measured formation enthalpies by 0.06 eV per atom and volumes by 1.6% on average. Its competing phases and elements may have used any of our builds. Put on one zero, their energies agreed within 0.13 meV per atom in nine of ten, but about one magnetic run in fifty ended in another state."}, "notes": ["A learned potential took the relaxation's first steps, and DFT finished it. No distortion of lower symmetry was looked for, except any that an order of spins or orbitals brings, so the crystal may be unstable against one.", "The values with spin–orbit coupling rest on a further run, with no atom moved. All the others leave it out.", "The hull is built from a list of measured and predicted phases of these elements, in the same method. Most of those were relaxed by a learned potential and then loosely by DFT, which in a few left the potential's cell as it was.", "In our tests the cohesive energies of 22 transition metals missed by 0.4 eV per atom on average, and a compound carries its elements' errors in proportion.", "The states at the Fermi level are averaged over about 0.1 eV.", "A label such as Sc1 counts that element's sites, in the structure's order.", "The formation energy is relative to fcc Pt, hcp Sc (ferromagnetic in r²SCAN, unlike the real metal; the moments lower that metal by about 40 meV per Sc atom) and trigonal Se.", "Our list of phases has no other structure of this formula, so none was compared."], "structure": {"cell": {"a": 6.741, "b": 11.674, "c": 6.734, "beta": 109.53}, "sites": [["Pt", "2a", 0, 0, 0], ["Sc", "4i", 0.2358, 0, 0.7602], ["Sc", "8j", 0.2356, 0.1578, 0.2366], ["Se", "2d", 0, 0.5, 0.5], ["Se", "4g", 0, 0.3343, 0], ["Se", "4h", 0, 0.1738, 0.5]], "relaxed_in": "r²SCAN", "before_relaxation": {"source": "a calculated one from the Alexandria database", "space_group": "C2/m", "cell": {"a": 6.738, "b": 11.676, "c": 6.731, "beta": 109.61}, "sites": [["Pt", "2a", 0, 0, 0], ["Sc", "4i", 0.2401, 0, 0.7562], ["Sc", "8j", 0.2389, 0.161, 0.239], ["Se", "2d", 0, 0.5, 0.5], ["Se", "4g", 0, 0.3347, 0], ["Se", "4h", 0, 0.173, 0.5]]}}, "values": {"formation_energy_eV_per_atom": -1.748, "energy_above_hull_meV_per_atom": 2, "cohesive_energy_eV_per_atom": 5.29, "band_gap_eV": 0.0, "states_at_fermi_level_per_eV_per_atom": 0.25, "unenhanced_sommerfeld_coefficient_mJ_per_K2_per_mol_of_atoms": 0.6, "density_g_per_cm3": 5.72, "volume_Å3_per_atom": 20.81, "magnetic_order": "none", "formation_energy_with_spin_orbit_eV_per_atom": -1.748, "band_gap_with_spin_orbit_eV": 0.0, "states_at_fermi_level_with_spin_orbit_per_eV_per_atom": 0.27, "dimensions_of_bonding": 3, "is_polar": false, "nearest_neighbours_Å": {"Pt–Sc": 2.6, "Sc–Se": 2.75}, "neighbours": {"Pt": "6 Sc (4 at 2.60 and 2 at 2.62 Å) [octahedron]", "Sc1": "1 Pt at 2.62 Å, 5 Se (2 at 2.76, 2 at 2.80 and 1 at 2.89 Å) and 4 Sc (2 at 3.68 and 2 at 3.70 Å)", "Sc2": "1 Pt at 2.60 Å, 5 Se (1 at 2.75, 3 at 2.76 and 1 at 2.84 Å) and 4 Sc (1 at 3.67, 2 at 3.68 and 1 at 3.70 Å)", "Se1": "6 Sc (4 at 2.76 and 2 at 2.89 Å)", "Se2": "6 Sc at 2.76 Å", "Se3": "6 Sc (2 at 2.75, 2 at 2.80 and 2 at 2.84 Å)"}, "lowest_mixture_of_other_formulas": [{"formula": "ScSe", "space_group": "P6_3/mmc", "share_of_atoms": 0.833, "formation_energy_eV_per_atom": -1.836, "structure_is_by_analogy": true}, {"formula": "ScPt", "space_group": "Cmcm", "share_of_atoms": 0.167, "formation_energy_eV_per_atom": -1.32, "structure_is_from": "OQMD"}], "energy_above_that_mixture_meV_per_atom": 2}, "notes_on_the_results": {"notes": ["Through its 5 Se, each Sc shares edges with 8 Sc, and corners with 9 Sc (Sc–Se–Sc 83 to 180°). That count leaves out Pt.", "The ScSe in the mixture lies 33 meV per atom below a measured form, which is in space group Fm-3m (COD 1537916).", "The ScPt in the mixture lies 15 meV per atom below a measured form, which is in space group Pm-3m (COD 1523662).", "No lower state came from starting with parallel spins.", "It has no gap, as the valence and conduction bands overlap, by at least 0.40 eV.", "With spin–orbit coupling it has no gap, as the valence and conduction bands overlap by at least 0.41 eV. Without it there is none, as they overlap by at least 0.40 eV. The two overlaps come from different k-points, so a change in them needn't all be the coupling's."]}, "run_times": {"relaxation_and_ground_state": ["The learned potential PET-MAD, first guess at the structure, which DFT may not use (12 atoms): 11 s on 4 vCPUs (AMD EPYC).", "r²SCAN single point, 2 runs (12 atoms): 16 s (135 k-points, light settings) and 20 s (36 k-points, spin-polarised) on 4 vCPUs (AMD EPYC).", "r²SCAN single point, 3 runs (12 atoms): from 11 s (135 k-points, spin-polarised, light settings) to 18 s (360 k-points) on 16 vCPUs (AMD EPYC), summing to 41 s.", "r²SCAN relaxation (12 atoms, 180 k-points, 5 steps): 17 s on 16 vCPUs (AMD EPYC).", "r²SCAN single point with band energies, 3 runs (12 atoms, 192 k-points): from 9 s (bands at 16 k-points) to 21 s (bands at 272 k-points) on 16 vCPUs, summing to 42 s.", "r²SCAN single point with density of states (12 atoms, 80 k-points, 640-point k-mesh for the density of states): 16 s on 16 vCPUs (AMD EPYC).", "r²SCAN+SOC single point with density of states (12 atoms, 80 k-points, 640-point k-mesh for the density of states): 49 s on 16 vCPUs (AMD EPYC).", "r²SCAN+SOC single point with band energies (12 atoms, 80 k-points, bands at 13 k-points): 18 s on 16 vCPUs (AMD EPYC).", "Together these used 52 vCPU-minutes."]}}